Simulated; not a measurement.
{"defect": "interstitial H", "place": "3.1 Å inside the electrode from interface 2", "stack": "orthorhombic Hf₀.₅Zr₀.₅O₂ between W(001) electrodes with 6.0 more O per nm²", "series": ["Interstitial H, in a stack of orthorhombic Hf₀.₅Zr₀.₅O₂ between W(001) electrodes with 6.0 more O per nm², by its depth", "Interstitial H inside the electrode, for orthorhombic Hf₀.₅Zr₀.₅O₂ between electrodes, by the electrode"], "model": "The clean cell has 274 atoms and an area of 133 Å², with sides of 11.4 and 11.7 Å. It repeats the electrode and the oxide with no vacuum, so it's a shorted capacitor with two interfaces, whose outer planes of metal are 18.6 Å apart. The electrode is 6 atomic planes of bcc W(001). It's strained by +3.0% and −1.2% in the plane, to fit the oxide, which has r²SCAN's lattice. The oxide has 8 O atoms beyond its formula for each interface. Its interior is polarised across the layers, from interface 2 towards interface 1, and its planes of Hf and Zr alternate. From interface 1 to 2, its planes of 10 cations have 18, 20, 20, 20, 20, 20 and 18 O atoms before, between and after them. The learned potential PET-MAD annealed its faces from 2200 K, with springs that kept the electrode whole and the layers from mixing. r²SCAN took the lowest of 3 such stacks, tried 14 local disturbances on it (none of the last round lowered it by over 0.06 eV), and relaxed its atoms and period. It is one model, and a real interface has many structures. ", "method": "Plane-wave PAW DFT, with waves that fade out about a cutoff of 510 eV and end at 561, a shifted 2×2×1 k-mesh and 0.2 eV of Gaussian smearing, extrapolated to none. The meta-GGA r²SCAN relaxed all the atoms. The screened hybrid HSE06, the meta-GGA LAK and the GGA PBEsol are single points on its structures. Each functional's last run had a search for lower electronic states, and a free spin unless a note says otherwise. A hybrid gives the oxide the widest gap of these, and is the least suited to the metal. The learned potential PET-MAD tried it in 14 voids of this region, and relaxed 21 more starts around the best. r²SCAN relaxed 5 of the resulting forms. Before r²SCAN's lowest form was chosen, another learned potential relaxed 64 distortions of the best so far, and r²SCAN relaxed 3 of the new forms that it gave. The lattice is the clean stack's. Every formation energy includes r²SCAN's step to a 4×4×1 mesh, which is +0.00 eV. The oxide's band edges are its bulk's in the same functional, lined up by the potential at its inner atoms. The cell is neutral, so any charge on the defect comes from the electrodes, whose Fermi level sets it. Every value is for this cell's 7.5 × 10¹³ defects per cm², with no correction to a lone defect. Inside the oxide that density favours smaller charges, lowers a positive defect's levels and raises a negative one's. No value has vibrations or temperature.", "known_errors": "Against 10 measured barriers for electrons, in stacks with stoichiometric interfaces, HSE06 was 1.34 eV off on average (42% of their size), mostly too low. That failed our check, as it did no better between like cases than predicting no change. Against 8 measured barriers for electrons, in stacks with oxidised interfaces, HSE06 was 0.80 eV off on average (25% of their size), mostly too low. That failed our check, as it did no better between like cases than predicting no change. A defect's shift of the barrier had the measured sign in 9 of 9 cases in HSE06, as a median over sites, though 7 of those medians were under 0.1 eV. No formation energy or size of a shift was checked. Where this model's barriers differ from a real gate's, a defect inside the oxide can take another charge there, and its energy differs by about its charge times that. In r²SCAN, doubling the cell's area (at one k-point) lowered the formation energies of charged defects inside the oxide by 0.07 to 0.21 eV in HfO₂ (four cases, averaging 3.5% of their mean size) and by 0.4 to 0.5 eV in SiO₂ (three, 23%). It moved two in amorphous Al₂O₃ by −0.1 and +0.7 eV, the second of which had rebuilt the small cell's glass, and two at an interface by up to 0.06 eV. A harder search, from other random starts, agreed within 0.02 eV in 22 of 23 sampled cases, and lowered one O vacancy in a glass by 1.4 eV (23%). Both used only PET-MAD. Further starts from another learned potential lowered 5 of 50 cases by over 0.1 eV, by a median of 0.4 eV (19%) and up to 4.8, and the method says whether this case had those. No search annealed, so a lower form can still be missed, above all in a glass.", "conventions": "A formation energy exchanges atoms with H₂ molecules. Edges and peaks count from the Fermi level, and the near atoms' places from the defect, with z rising through the oxide from interface 1 to 2. The barrier runs from the Fermi level to the oxide's conduction edge. The bands' shift fades towards a far electrode because the two are shorted. The barrier's shift follows that of the bands back to the nearer interface, and a positive one raises the electrode's effective work function.", "formation_energy_eV": {"HSE06": 0.62, "LAK": 0.84, "r²SCAN": 0.68, "PBEsol": 0.46}, "electron_barrier_of_the_clean_interface_eV": {"HSE06": 2.1, "LAK": 1.74, "r²SCAN": 1.69, "PBEsol": 1.4}, "shift_of_that_barrier_eV": {"HSE06": -0.01, "LAK": -0.01, "r²SCAN": 0.0, "PBEsol": 0.0}, "agreement_of_the_functionals": {"formation_energy": "the same sign in all, with a spread of 0.38 eV, or 58% of its mean size", "shift_of_the_barrier": "within 0.02 eV of zero in all, with a spread of 0.01 eV"}, "relaxed_structure": {"r²SCAN": {"bonds_angstrom": {"H275": {"W32": 1.84, "W37": 1.84, "W43": 1.86, "W17": 1.89}}, "largest_move_of_a_host_atom_angstrom": {"within 5 Å": 0.1, "beyond": 0.02}, "near_atoms_angstrom": {"H275": [0.0, 0.0, 0.0], "W32": [-1.46, -1.12, 0.07], "W37": [0.49, 1.78, 0.04], "W43": [0.84, -0.58, 1.56], "W17": [0.87, -0.51, -1.59], "W26": [-1.77, 1.15, -1.54], "W52": [-1.77, 1.21, 1.59], "W31": [1.2, -2.8, 0.07], "W28": [3.05, -0.09, 0.02], "W6": [-1.36, -1.07, -3.05], "W11": [0.51, 1.67, -3.06], "W63": [0.45, 1.68, 3.15], "W58": [-1.37, -0.99, 3.22], "W49": [2.68, 2.14, 1.51], "W47": [-1.02, -3.27, 1.6], "W23": [2.69, 2.22, -1.57], "W21": [-1.06, -3.34, -1.56]}}}, "other_minima_without_the_electronic_search": {"r²SCAN": [{"eV_higher": 0.04, "bonded_to": "four W"}, {"eV_higher": 0.08, "bonded_to": "four W"}]}, "electrons": {"HSE06": {"oxide_edges_nearest_the_defect_in_the_clean_stack_eV": {"valence": -3.46, "conduction": 2.1}, "bader_charges": {"H275": -0.56, "W32": 0.05, "W37": 0.05, "W43": 0.15, "W17": 0.04}, "their_changes_from_the_clean_stack": {"W32": 0.06, "W37": 0.06, "W43": 0.1, "W17": 0.09}, "spin_on_the_near_atoms_muB": 0.0, "shift_of_the_oxide's_bands_eV_by_distance_from_that_interface": {"4 Å": -0.01, "7 Å": 0.0, "9 Å": 0.0, "12 Å": 0.0, "15 Å": 0.01}}, "LAK": {"oxide_edges_nearest_the_defect_in_the_clean_stack_eV": {"valence": -2.84, "conduction": 1.74}, "bader_charges": {"H275": -0.65, "W32": 0.05, "W37": 0.06, "W43": 0.16, "W17": 0.06}, "their_changes_from_the_clean_stack": {"W32": 0.07, "W37": 0.07, "W43": 0.11, "W17": 0.1}, "spin_on_the_near_atoms_muB": 0.03, "shift_of_the_oxide's_bands_eV_by_distance_from_that_interface": {"4 Å": 0.0, "7 Å": 0.0, "9 Å": 0.0, "12 Å": 0.0, "15 Å": 0.01}}, "r²SCAN": {"oxide_edges_nearest_the_defect_in_the_clean_stack_eV": {"valence": -2.76, "conduction": 1.69}, "bader_charges": {"H275": -0.57, "W32": 0.06, "W37": 0.06, "W43": 0.15, "W17": 0.04}, "their_changes_from_the_clean_stack": {"W32": 0.07, "W37": 0.06, "W43": 0.1, "W17": 0.1}, "spin_on_the_near_atoms_muB": 0.0, "shift_of_the_oxide's_bands_eV_by_distance_from_that_interface": {"4 Å": 0.0, "7 Å": 0.0, "9 Å": 0.0, "12 Å": 0.0, "15 Å": 0.01}}, "PBEsol": {"oxide_edges_nearest_the_defect_in_the_clean_stack_eV": {"valence": -2.47, "conduction": 1.4}, "bader_charges": {"H275": -0.5, "W32": 0.06, "W37": 0.06, "W43": 0.14, "W17": 0.03}, "their_changes_from_the_clean_stack": {"W32": 0.07, "W37": 0.06, "W43": 0.1, "W17": 0.09}, "spin_on_the_near_atoms_muB": 0.0, "shift_of_the_oxide's_bands_eV_by_distance_from_that_interface": {"4 Å": 0.0, "7 Å": 0.0, "9 Å": 0.0, "12 Å": 0.0, "15 Å": 0.0}}}, "run_times": ["survey of an interstitial's places with the learned potential PET-MAD (275 atoms): 60 s on 16 vCPUs (Intel Xeon).", "search of the defect's forms with the learned potential PET-MAD (275 atoms): 162 s on 16 vCPUs (AMD EPYC).", "relaxation with r²SCAN, 9 runs (274 to 275 atoms): 97 to 321 s each on 32 vCPUs (AMD EPYC, Intel Xeon).", "single point with r²SCAN, 4 runs (274 to 275 atoms): 347 to 1,145 s each on 32 vCPUs (AMD EPYC, Intel Xeon).", "relaxations with a learned potential, and not DFT (275 atoms): 10 s on one shared H100.", "single point with HSE06 (274 atoms): 322 s on one H200.", "single point with HSE06 (275 atoms): 368 s on one H100.", "single point with LAK, 2 runs (274 to 275 atoms): 4,591 to 6,769 s each on 32 vCPUs (AMD EPYC, Intel Xeon).", "single point with PBEsol, 2 runs (274 to 275 atoms): 509 to 1,239 s each on 32 vCPUs (AMD EPYC, Intel Xeon)."]}